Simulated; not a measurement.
{"formula": "YMn2PN", "space_group": "Cmcm", "property": "magnetocrystalline anisotropy and orbital moments", "method": {"name": "r²SCAN with spin–orbit coupling, in the projected form, by second variation, summed by tetrahedra, without the spins' canting", "program": "dft", "known_error": "On 20 ferromagnetic metals in our tests, given their measured structures and orders, it had the measured easy direction for 16 and the anisotropy constant within a factor of two for 10, but another order can reverse its sign. r²SCAN has no unique form for spins that can tilt. On 60 random magnets with small cells, in the DFT code but with smearing, older PAW data and coarser k-meshes, the spin–orbit part in its multicollinear form, which we trust less, differed from the projected form's by a median of 21%, and had the other sign for 6."}, "notes": ["The anisotropy is for 0 K, and includes the dipolar energy. We haven't tested the orbital moments against measurements.", "The remaining notes are on the crystal's structure and ground state.", "r²SCAN can give a metal moments that are too large, or that the real one lacks, and can choose the wrong order."], "values": {"anisotropy_constant_MJ_per_m3": 0.15, "anisotropy_energy_meV_per_magnetic_atom": 0.033, "easy_axis": "a", "hard_axis": "c", "direction_is_clear_of_the_k_point_error": true, "orbital_moments_μB": {"spins along a": {"Mn": 0.007}, "spins along b": {"Mn": 0.014}}}, "structure": {"cell": {"a": 3.556, "b": 11.202, "c": 6.991}, "sites": [["Y", "4c", 0, 0.4617, 0.25], ["Mn", "8f", 0, 0.1651, 0.0558], ["P", "4c", 0, 0.739, 0.25], ["N", "4a", 0, 0, 0]], "relaxed_in": "r²SCAN", "starting_structure": "a calculated one, made by putting other elements into a structure from the Materials Project or the Crystallography Open Database and relaxing it with the learned potential PET-OMat"}, "ground_state": {"method": "r²SCAN", "program": "dft", "energy_above_hull_meV_per_atom": 0, "magnetic_order": "antiferromagnetic"}, "notes_on_the_results": {"notes": ["In the calculated order, spins are opposed in 1/3 of the Mn–Mn pairs at 2.72 Å and in none at 3.56 Å. The real crystal's pattern can be another.", "Spin–orbit coupling is added to the collinear state by second variation. In r²SCAN the spin moments within atomic spheres are Mn ±2.75 μB.", "The easiest direction is a. Spins along b cost 0.0335 meV per magnetic atom more, and along c, the hardest, 0.1931. The barrier between the first two is K = 0.154 MJ/m³, to within about 0.031 from the k-points and how they are summed.", "In meV per magnetic atom, the energy along b less that along a is made of +0.0081 from spin–orbit coupling in second variation with smearing, −0.0008 from removing the smearing and +0.0262 from the dipolar fields between the atoms (without a sample's shape). Half the change in each element's spin–orbit energy is Y −0.0124, Mn +0.0163, P −0.0008, N +0.0042. That splits what two elements cause together equally between them, and would add up to the first part if second order were exact.", "Orbital moments are means over a site's atoms, projected on orthogonalised (Löwdin) atomic orbitals, in second variation, and positive where parallel to the atom's spin.", "The dipolar part is summed over the spin density of the run without spin–orbit coupling. It leaves out each atom's field on itself, taking an atom to be all the points that lie nearest to it. With touching spheres as the atoms, it would be +0.0384 meV per magnetic atom, in place of +0.0262.", "In its projected form, r²SCAN sees the spin density only along the direction that is being tested, so a tilt of the spins away from that direction has no exchange field. Symmetry lets the spins cant when they lie along some of these directions. The projected form leaves out the energy of that canting, which can exceed the whole anisotropy, and reverse its sign.", "The finest k-mesh has 1,296 points. The directions' energies are summed on it by tetrahedra, which have no smearing but converge more slowly with the k-mesh. The density, the spin and orbital moments and the elements' shares have a Gaussian smearing of 0.1 eV. The PAW data and the cutoff, of 561 eV, are the defaults of the DFT code."]}, "run_times": {"this_property": ["r²SCAN single point (20 atoms, 162 k-points, spin-polarised): 46 s on 8 vCPUs (Intel Xeon).", "NumPy and SciPy, dipolar sum over the spin density: 10 s on 8 vCPUs (Intel Xeon).", "r²SCAN single point with force-theorem magnetic anisotropy, continued from the converged state (20 atoms, 162 k-points, 1,296-point k-mesh for the non-self-consistent bands, spin-polarised): 5.9 min on 8 vCPUs (Intel Xeon).", "Together these used 54 vCPU-minutes."]}}